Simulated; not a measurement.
{"formula": "RbPu2Br6", "space_group": "P-31m", "property": "effective masses", "method": {"name": "r²SCAN+rVV10 without spin–orbit coupling or phonons, as the bare bands' conductivity masses, averaged over each edge's carriers at 300 K", "program": "The DFT code and BoltzTraP2 26.3.1"}, "notes": ["A carrier's mass is the harmonic mean over directions.", "The distance to the next band is the least at one k-point, among the states within 0.1 eV of the edge.", "The masses are averaged over magnetic domains.", "The moments are held in their order, which a real crystal may have lost at 300 K. Another order, even of nearly the same energy, can halve or double a heavy mass.", "Values are capped at 50 mₑ. A heavier mass is only rough, and the interpolation's noise can make it far too light.", "In reality an actinide's 5f bands are much changed by spin–orbit coupling and by correlation, which are left out, so the figures for any edge that is made of them are only a rough guide.", "The remaining notes are on the crystal's structure and ground state.", "A partly filled 5f shell has several states in r²SCAN, and a calculation can end in one that is up to 0.1 eV per atom above the lowest, with another gap and another ranking of the magnetic orders. In our tests, r²SCAN put plutonium's dihalides, Pu₂Cl₅ and Pu₂Br₅ 50 to 150 meV per atom below mixtures of the metal and the trihalide. That is doubtful, since a study of the phase diagram of Pu and PuCl₃ found no lower chloride (Los Alamos report LADC-5728).", "r²SCAN puts the filled 5f levels of plutonium too high and the empty ones too low, so the real gap may be much wider than r²SCAN's, as it was by 1.5 to 2 eV in our tests of three dioxides.", "r²SCAN+rVV10 can choose the wrong magnetic order, or give one to a crystal that really has none."], "caution": "Some of these results are doubtful; see the notes after them.", "values": {"electron_mass_mₑ": "over 50", "electron_masses_by_direction_mₑ": {"in the ab plane": "over 50", "along c": "over 50"}, "electron_density_of_states_mass_mₑ": 18, "effective_density_of_conduction_states_at_300_K_per_cm3": 1.9e+21, "distance_to_the_next_conduction_band_of_its_spin_eV": 0.19, "hole_mass_mₑ": "over 50", "hole_masses_by_direction_mₑ": {"in the ab plane": "over 50", "along c": "over 50"}, "hole_density_of_states_mass_mₑ": 22, "effective_density_of_valence_states_at_300_K_per_cm3": 2.6e+21, "distance_to_the_next_valence_band_of_its_spin_eV": 0.43}, "structure": {"cell": {"a": 7.62, "c": 7.018}, "sites": [["Rb", "1a", 0, 0, 0], ["Pu", "2d", "1/3", "2/3", 0.5], ["Br", "6k", 0.3748, 0, 0.2578]], "relaxed_in": "r²SCAN+rVV10", "starting_structure": "a calculated one from the Alexandria database"}, "ground_state": {"method": "r²SCAN+rVV10", "program": "dft", "energy_above_hull_meV_per_atom": 28, "magnetic_order": "antiferromagnetic", "kind_of_order_is_decided_in_this_method": false}, "notes_on_the_results": {"notes": ["Electrons: 84 mₑ in the ab plane and 300 along c, with a harmonic mean of 110. Their density-of-states mass, with all bands and valleys, is 18.0 mₑ. At the edge's own wavevector, the next band of its spin lies 0.23 eV higher. Among the states within 0.1 eV of the edge, that vertical distance falls to about 0.19 eV.", "Holes: 2400 mₑ in the ab plane and 2900 along c, with a harmonic mean of 2600. Their density-of-states mass, with all bands and valleys, is 21.9 mₑ. At the edge's own wavevector, the next band of its spin lies 0.43 eV lower. Among the states within 0.1 eV of the edge, that vertical distance is no smaller.", "The gap of these bands, 0.30 eV, is well under HSE06's, 0.65, so their edges may be other states than the real ones, or have other shapes.", "The magnetic cell is twice as large as the crystal's primitive cell. That folds the bands, so the next band can be the same one, brought from another wavevector.", "The remaining notes are on the crystal's structure and ground state.", "The ground state's moments on plutonium are the spins alone, without the orbital moments that spin–orbit coupling brings. The real moments on plutonium, and their order, may be quite different, or they may vanish.", "The magnetic order is undecided, since the states that were compared may fill their orbitals differently.", "In its magnetic order, a distortion strains the crystal by up to 2.3% and shifts atoms by up to 0.07 Å, which is averaged out in the structure that is given."], "on_the_method": {"known_error": "We have no test on magnets or on bands as narrow as its electrons' and holes', whose masses depend strongly on the functional, and whose real carriers often hop as small polarons."}}, "run_times": {"this_property": ["r²SCAN+rVV10 single point with band energies, 5 runs (18 atoms, 72 k-points, spin-polarised): from 79 s (bands at 32 k-points) to 19 min (bands at 320 k-points) on 16 vCPUs, summing to 32 min.", "BoltzTraP2, band interpolation and Boltzmann transport (18 atoms, 14 bands, 30 irreducible k-points): 3 s on 4 vCPUs (AMD EPYC).", "Together these used 8.5 vCPU-hours."]}}